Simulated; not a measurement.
{"formula": "MoRhPt", "space_group": "Imm2", "property": "plasma frequency and Fermi velocity", "method": {"name": "r²SCAN", "program": "The DFT code and BoltzTraP2 26.3.1", "known_error": "In our tests on 28 metals, its plasma frequencies missed the measured ones by 13% in the median and were mostly too high, most of all in the magnets Fe and FeSn, at 1.7 and 2.6 times the measured."}, "notes": ["BoltzTraP2 interpolated the bands from 711 irreducible k-points. The sums over the Fermi surface are at 300 K, without spin–orbit coupling. The plasma frequency is Drude's, unscreened. All electrons are taken to have one mean free path λ, which isn't calculated. Correlations that make electrons heavier are left out."], "values": {"plasma_frequency_eV": 6.64, "rms_fermi_velocity_1e5_m_per_s": 6.55, "resistivity_times_mean_free_path_1e-16_ohm_m2": 7.65, "lowest_plasma_frequency_eV": 4.55, "highest_plasma_frequency_eV": 8.64, "resistivity_times_mean_free_path_along_best_axis_1e-16_ohm_m2": 4.44, "resistivity_times_mean_free_path_along_worst_axis_1e-16_ohm_m2": 17.4}, "structure": {"cell": {"a": 2.731, "b": 3.887, "c": 8.294}, "sites": [["Mo", "2a", 0, 0, 0], ["Rh", "2a", 0, 0, 0.3414], ["Pt", "2a", 0, 0, 0.6692]], "relaxed_in": "r²SCAN", "starting_structure": "a calculated one from the Alexandria database"}, "ground_state": {"method": "r²SCAN", "program": "dft", "energy_above_hull_meV_per_atom": 1, "magnetic_order": "none"}, "notes_on_the_results": {"notes": ["The plasma frequency is 8.64 eV along a, 6.09 along b and 4.55 along c, with a root mean square of 6.64. On their own k-mesh, these sums have 0.58 states per eV and atom at the Fermi level.", "The resistivity times λ is 4.44 × 10⁻¹⁶ Ω m² along a, 9.12 along b and 17.4 along c, with a harmonic mean of 7.65."]}, "run_times": {"this_property": ["r²SCAN single point with band energies, 3 runs (3 atoms, 960 k-points): from 12 s (bands at 249 k-points) to 18 s (bands at 711 k-points) on 4 vCPUs (AMD EPYC), summing to 47 s.", "BoltzTraP2, band interpolation and Boltzmann transport, 2 runs (3 atoms, 4 bands): 12 s (249 irreducible k-points) and 15 s (711 irreducible k-points) on 4 vCPUs (AMD EPYC).", "Together these used 4.9 vCPU-minutes."]}}